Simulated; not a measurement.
{"formula": "Ta3Rh", "space_group": "Pm-3n", "property": "Bader charges", "method": {"name": "r²SCAN, with Bader's analysis of the density", "program": "our DFT code", "known_error": "In our tests on over 100 crystals, our DFT code's and VASP's mean charges of an element differed by 0.01 e in the median, and by about 0.3 e at most, in perchlorates, where our DFT code's match a calculation with all the electrons."}, "notes": ["A Bader charge is not an oxidation state: in a salt it's usually smaller, and in an alloy it also counts how the atoms share the space.", "Our own script averages the atoms' charges, and gives any maximum of the density on a bond between two like atoms of a non-metal or metalloid to those atoms.", "Electrons between the atoms, as in an electride, count as an atom's unless the density has a maximum there.", "The values leave out spin–orbit coupling."], "values": {"mean_charges_e": {"Ta": 0.61, "Rh": -1.83}, "mean_basin_volumes_Å3": {"Ta": 15.7, "Rh": 20.7}}, "structure": {"cell": {"a": 5.138}, "sites": [["Ta", "6c", 0.25, 0, 0.5], ["Rh", "2a", 0, 0, 0]], "relaxed_in": "r²SCAN", "starting_structure": "a calculated one, made by putting other elements into a structure from the Materials Project or the Crystallography Open Database and relaxing it with the learned potential PET-OMat"}, "ground_state": {"method": "r²SCAN", "program": "our DFT code", "energy_above_hull_meV_per_atom": 0, "magnetic_order": "none"}, "run_times": {"this_property": ["Our DFT code, r²SCAN single point with Bader charges (8 atoms, 686 k-points): 16 s on 4 vCPUs (AMD EPYC)."]}}